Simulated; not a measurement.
{"subject": "Diffusion of one Cr adatom at an A step (with a square microfacet) of Ag(111)", "series": ["Adatoms at an A step (with a square microfacet) of Ag(111), in which the adatom changes", "Cr adatoms at an A step (with a square microfacet) of metals' close-packed faces, in which the substrate's metal changes"], "substrate": "The cell has Ag₈₀ and one adatom, in 11.53 × 11.89 Å at 90°, and is 24.9 Å high. It was cut from the fcc crystal (a = 4.077 Å in r²SCAN+rVV10), with close-packed rows along x, and its lowest 40 atoms are held. The slab is the vicinal (3 2 2) face, whose straight steps have no kinks and lie only four or five rows apart. The clean slab was relaxed in each semilocal method, also from one random shake, which found nothing lower by over 0.02 eV. No other reconstruction was tried, whatever the real face does.", "method": {"r²SCAN+rVV10": "Plane-wave PAW in the DFT code, with a cutoff of 510 eV (the middle of a smooth one), 3 × 3 k-points centred on Γ, Gaussian smearing of 0.15 eV extrapolated to zero, and a dipole correction. Spin is collinear, with a free moment. Each site and saddle is converged to 0.03 eV/Å on DFT's own forces, and each saddle's DFT curvature along its path is negative or nearly zero, unless a doubt says otherwise. Forces had an SCF tolerance of 1e-6 eV an atom, which is looser than the default. Each energy had the default, and the program's search for lower electronic states.", "PBEsol": "Converged in the same way at its own lattice constant (-0.6%), with a cutoff of 420 eV. Its points began at r²SCAN+rVV10's, and it had no search of its own for other sites or paths.", "RPBE": "Converged in the same way at its own lattice constant (+3.3%), with a cutoff of 420 eV. Its points began at r²SCAN+rVV10's, and it had no search of its own for other sites or paths.", "search": "The learned potential PET-OMat-S v1.0.0, corrected to this case's 32 r²SCAN+rVV10 points, proposed the structures. From 19 unlike places it found 6 sites and traced 5 paths between sites, and 3 exchanges with one surface atom, of which DFT followed the lowest if it came within about 0.6 eV of the hops. Every energy here is DFT's, but which sites a saddle joins, and the stability of each point in other directions, rest on that corrected potential.", "left_out": "The energies have no zero-point or thermal part, and no spin–orbit coupling. The cell is neutral, and the surface has no defects but those named."}, "known_errors": ["Against 5 measured barriers along steps, r²SCAN+rVV10's median error is 35% (0.27 eV), and against 10 measured Ehrlich–Schwoebel barriers it is 0.15 eV (120% of their mean size), with 0.68 eV the worst. PBEsol's are 39% and 136%, and RPBE's 30% and 98%. Always guessing the median measured value would err by 18% and 0.05 eV (44%), so both miss our marks. It was noticed afterwards that one measured descent probably counts from a trap at the step's brink. Counted so, r²SCAN+rVV10's median error falls to 0.10 eV (85%), which still misses. Real steps have kinks, at which descent can be easier. On flat faces, mostly of metals, r²SCAN+rVV10's barriers have a median error of 26% against 87 measurements, which misses our mark of 20%.", "Against 26 measured adsorption energies of metal atoms, nearly all on metals, r²SCAN+rVV10's median error is 26% (0.53 eV; always guessing the measured median gives 15%), and it binds too strongly in 21. That misses our mark of 10%.", "A harder search from other starts, begun on another potential, was made for 7 random cases of this sort (1 slower one had not ended, and may do worse). It changed none of 27 barriers by over 0.03 eV, and 1 more had a value in only one of the searches. Rearranged structures are only met by chance, and it met one over 0.1 eV below the usual search's lowest in none of those cases.", "In 4 random cases at steps, one more layer with a finer k-mesh and more vacuum changed barriers by a mean of 0.02 eV (4% of their mean size) and at most 0.05 eV, and adsorption energies by a mean of 0.01 eV (1% or less of their mean size) and at most 0.01 eV. It changed one case's Ehrlich–Schwoebel barriers by more, from +0.09 to -0.06 eV by a hop, and from -0.07 to -0.16 by exchange. Wider terraces weren't tried. "], "meanings": "An adsorption energy is from the clean slab and the free atom, and is negative where the atom binds. The terrace's hop runs along the step, between the first and second rows behind the edge's own. A barrier for descending counts from the lowest site at the brink, or from the terrace's if the brink has none. An Ehrlich–Schwoebel barrier is the descent's saddle less that of the terrace's hop. In an exchange the adatom takes the place of an atom of the edge, and pushes it out to the step's foot. Exchange on the terrace and along the foot isn't covered, though on some (100) faces it is the terrace's easier move.", "energies_eV": {"barrier for hopping on the terrace": {"r²SCAN+rVV10": 0.052, "PBEsol": 0.056, "RPBE": 0.043}, "barrier for hopping along the step's foot": {"r²SCAN+rVV10": 0.254, "PBEsol": 0.313, "RPBE": 0.252}, "barrier for descending by a hop": {"r²SCAN+rVV10": 0.454, "PBEsol": 0.53, "RPBE": 0.391}, "Ehrlich–Schwoebel barrier, by a hop": {"r²SCAN+rVV10": 0.442, "PBEsol": 0.503, "RPBE": 0.362}, "barrier for descending by exchange": {"r²SCAN+rVV10": 0.33, "PBEsol": 0.332, "RPBE": 0.209}, "Ehrlich–Schwoebel barrier, by exchange": {"r²SCAN+rVV10": 0.318, "PBEsol": 0.305, "RPBE": 0.181}, "energy at the step's foot, from the terrace": {"r²SCAN+rVV10": -0.59, "PBEsol": -0.645, "RPBE": -0.49}, "adsorption energy at the step's foot": {"r²SCAN+rVV10": -2.517, "PBEsol": -2.766, "RPBE": -1.965}}, "agreement_between_methods": ["The barrier for hopping along the step's foot spans 0.061 eV among these 3 methods, or 22% of their mean size.", "The adsorption energy at the step's foot spans 0.801 eV among these 3 methods, or 33% of their mean size.", "Of descent by a hop and descent by exchange, descent by exchange is lower in r²SCAN+rVV10, PBEsol and RPBE.", "They agree on the sign of each energy that more than one of them gives."], "rates_per_second": {"about": "At 25, 100, 250 and 400 °C, for crossing one copy of that saddle from the site that its barrier counts from, by transition-state theory with no tunnelling or recrossing. Every method takes r²SCAN+rVV10's prefactors, which treat the adatom alone, on a held slab, as a quantum harmonic oscillator. The prefactors haven't been checked against measurements, and an error of 0.1 eV in a barrier changes a rate 49-fold at 25 °C and 5.6-fold at 400 °C.", "hopping on the terrace": {"prefactor": "1.6e12, 1.6e12, 1.6e12, 1.6e12 (from vibrations of 1.9, 2.4 and 4.7 THz at the site, and 2.9 and 4.8 THz across the saddle)", "note": "The barrier is under 3 kT from 25 °C in r²SCAN+rVV10, PBEsol and RPBE. The motion is then no longer by separate hops, and the rate is only a scale.", "r²SCAN+rVV10": "2.1e11, 3.1e11, 4.9e11, 6.4e11", "PBEsol": "1.8e11, 2.7e11, 4.5e11, 5.9e11", "RPBE": "2.9e11, 4.1e11, 6.0e11, 7.4e11", "fastest_over_slowest": "1.7, 1.5, 1.3, 1.3"}, "hopping along the step's foot": {"prefactor": "3.3e12, 3.3e12, 3.3e12, 3.3e12 (from vibrations of 2.9, 3.7 and 4.4 THz at the site, and 3.0 and 4.8 THz across the saddle)", "r²SCAN+rVV10": "1.7e8, 1.2e9, 1.2e10, 4.1e10", "PBEsol": "1.7e7, 2.0e8, 3.2e9, 1.5e10", "RPBE": "1.8e8, 1.3e9, 1.2e10, 4.3e10", "fastest_over_slowest": "11, 6.7, 3.9, 2.9"}, "descending by a hop": {"prefactor": "1.9e12, 1.9e12, 1.9e12, 1.9e12 (from vibrations of 2.1, 2.3 and 4.7 THz at the site, and 2.7 and 4.4 THz across the saddle)", "r²SCAN+rVV10": "4.1e4, 1.4e6, 8.2e7, 7.7e8", "PBEsol": "2.1e3, 1.3e5, 1.5e7, 2.1e8", "RPBE": "4.8e5, 1.0e7, 3.3e8, 2.3e9", "fastest_over_slowest": "2.2e2, 75, 22, 11"}, "descending by exchange": {"prefactor": "1.6e12, 1.6e12, 1.6e12, 1.6e12 (assumed to be that for hopping on the terrace, so these rates may be tenfold off or more)", "r²SCAN+rVV10": "4.1e6, 5.4e7, 1.0e9, 5.3e9", "PBEsol": "3.8e6, 5.1e7, 9.9e8, 5.1e9", "RPBE": "4.6e8, 2.3e9, 1.5e10, 4.2e10", "fastest_over_slowest": "1.2e2, 46, 15, 8.3"}}, "sites_and_saddles_in_r²SCAN+rVV10": {"terrace site": {"nearest_neighbours_A": "2 Ag at 2.71, 1 Ag at 2.76", "distance_beyond_the_edge's_row_A": -4.22, "height_over_the_edge's_row_A": 2.2, "most_displaced_atom_of_the_slab": "Ag, by 0.06 Å", "adatom's_Bader_charge_e": 0.48, "adatom's_Hirshfeld_moment_muB": 4.79, "cell's_moment_muB": 5.0, "change_in_the_work_function_eV": -0.42, "atoms_around_the_adatom_A": "Cr 0.00 0.00 0.00; Ag -1.48 0.26 -2.25; Ag 1.48 0.26 -2.26; Ag 0.00 -2.17 -1.71; Ag 0.00 2.66 -2.63; Ag 2.87 -2.14 -1.69; Ag -2.87 -2.14 -1.69"}, "saddle on the terrace": {"energy_over_the_terrace_site_eV": 0.052, "nearest_neighbours_A": "1 Ag at 2.65, 1 Ag at 2.66, 1 Ag at 3.09", "distance_beyond_the_edge's_row_A": -3.65, "height_over_the_edge's_row_A": 2.19, "most_displaced_atom_of_the_slab": "Ag, by 0.12 Å", "adatom's_Bader_charge_e": 0.48, "adatom's_Hirshfeld_moment_muB": 4.8, "cell's_moment_muB": 5.02, "change_in_the_work_function_eV": -0.42, "adatom's_rough_share_of_the_motion_along_the_path": 0.97, "atoms_around_the_adatom_A": "Cr 0.00 0.00 0.00; Ag 0.69 0.86 -2.42; Ag -0.84 -1.69 -1.89; Ag 2.03 -1.55 -1.73; Ag -2.18 0.80 -2.23; Ag 3.54 0.82 -2.30; Ag 0.64 -4.02 -1.41; Ag -0.79 3.24 -2.77"}, "site at the brink": {"energy_over_the_terrace_site_eV": 0.04, "nearest_neighbours_A": "2 Ag at 2.71, 1 Ag at 2.76", "distance_beyond_the_edge's_row_A": -1.65, "height_over_the_edge's_row_A": 2.18, "most_displaced_atom_of_the_slab": "Ag, by 0.05 Å", "adatom's_Bader_charge_e": 0.46, "adatom's_Hirshfeld_moment_muB": 4.81, "cell's_moment_muB": 5.03, "change_in_the_work_function_eV": -0.43, "atoms_around_the_adatom_A": "Cr 0.00 0.00 0.00; Ag 1.47 0.39 -2.25; Ag -1.47 0.39 -2.24; Ag 0.00 -2.08 -1.82; Ag 0.00 2.78 -2.67; Ag 2.86 -2.02 -1.79; Ag -2.87 -2.03 -1.79"}, "saddle of the descent by a hop": {"energy_over_the_terrace_site_eV": 0.494, "nearest_neighbours_A": "2 Ag at 2.68", "distance_beyond_the_edge's_row_A": 1.06, "height_over_the_edge's_row_A": 1.96, "most_displaced_atom_of_the_slab": "Ag, by 0.03 Å", "adatom's_Bader_charge_e": 0.39, "adatom's_Hirshfeld_moment_muB": 5.05, "cell's_moment_muB": 5.3, "change_in_the_work_function_eV": -0.42, "adatom's_rough_share_of_the_motion_along_the_path": 0.97, "atoms_around_the_adatom_A": "Cr 0.00 0.00 0.00; Ag 1.47 0.65 -2.14; Ag -1.47 0.65 -2.14; Ag 0.00 3.05 -2.49; Ag 1.44 -1.57 -3.92; Ag -1.44 -1.57 -3.92"}, "saddle of the descent by exchange": {"energy_over_the_terrace_site_eV": 0.37, "nearest_neighbours_A": "1 Ag at 2.64, 1 Ag at 2.67, 1 Ag at 2.78, 1 Ag at 3.01", "distance_beyond_the_edge's_row_A": -0.77, "height_over_the_edge's_row_A": 1.57, "most_displaced_atom_of_the_slab": "Ag, by 1.28 Å, with its neighbours 1 Ag at 2.60, 1 Cr at 2.64, 1 Ag at 2.70, 1 Ag at 2.94, 1 Ag at 3.09 Å", "adatom's_Bader_charge_e": 0.51, "adatom's_Hirshfeld_moment_muB": 4.63, "cell's_moment_muB": 4.92, "change_in_the_work_function_eV": -0.22, "adatom's_rough_share_of_the_motion_along_the_path": 0.34, "atoms_around_the_adatom_A": "Cr 0.00 0.00 0.00; Ag 0.78 -2.20 -1.23; Ag -1.27 1.44 -1.86; Ag 1.64 1.36 -1.78; Ag -2.51 -1.01 -1.31; Ag 3.18 -0.96 -1.28; Ag -1.19 -0.84 -3.73; Ag 1.62 -0.84 -3.70"}, "site at the step's foot": {"energy_over_the_terrace_site_eV": -0.59, "nearest_neighbours_A": "2 Ag at 2.74, 1 Ag at 2.82, 2 Ag at 2.84", "distance_beyond_the_edge's_row_A": 2.5, "height_over_the_edge's_row_A": -0.06, "most_displaced_atom_of_the_slab": "Ag, by 0.07 Å", "adatom's_Bader_charge_e": 0.56, "adatom's_Hirshfeld_moment_muB": 4.56, "cell's_moment_muB": 4.84, "change_in_the_work_function_eV": -0.16, "atoms_around_the_adatom_A": "Cr 0.00 0.00 0.00; Ag -1.49 0.24 -2.29; Ag 1.48 0.24 -2.30; Ag 0.00 -2.19 -1.78; Ag 1.44 2.42 -0.40; Ag -1.44 2.42 -0.40; Ag 0.00 2.70 -2.83; Ag 2.87 -2.18 -1.77; Ag -2.88 -2.18 -1.77"}, "saddle along the step's foot": {"energy_over_the_terrace_site_eV": -0.335, "nearest_neighbours_A": "1 Ag at 2.62, 1 Ag at 2.86, 1 Ag at 2.87, 1 Ag at 2.89", "distance_beyond_the_edge's_row_A": 2.99, "height_over_the_edge's_row_A": -0.07, "most_displaced_atom_of_the_slab": "Ag, by 0.20 Å", "adatom's_Bader_charge_e": 0.53, "adatom's_Hirshfeld_moment_muB": 4.67, "cell's_moment_muB": 4.96, "change_in_the_work_function_eV": -0.21, "adatom's_rough_share_of_the_motion_along_the_path": 0.9, "atoms_around_the_adatom_A": "Cr 0.00 0.00 0.00; Ag -0.04 0.76 -2.51; Ag 1.39 -1.70 -1.83; Ag -0.04 2.83 -0.51; Ag -1.46 -1.69 -1.82; Ag 2.83 0.71 -2.28; Ag -2.92 0.72 -2.29; Ag 2.82 2.90 -0.49; Ag -2.91 2.90 -0.50"}}, "clean_surface": {"work_function_eV": {"r²SCAN+rVV10": 4.38, "PBEsol": 4.47, "RPBE": 4.13}}, "free_atom": {"moment_muB": {"r²SCAN+rVV10": 6.0, "PBEsol": 6.0, "RPBE": 6.0}}, "run_times": ["r²SCAN+rVV10 relaxation of a bulk metal in the DFT code (1 atoms): 8 s on 8 vCPUs (AMD EPYC).", "r²SCAN+rVV10 relaxation of a clean slab (80 atoms): 582 s on 16 vCPUs (AMD EPYC).", "search for sites and paths on the learned potential PET-OMat-S v1.0.0 (81 atoms): 208 s on 8 vCPUs (AMD EPYC).", "r²SCAN+rVV10 single points that steer the search in the DFT code, 10 runs (81 atoms): 19 to 28 s each on one H100.", "search for sites and paths on the learned potential PET-OMat-S v1.0.0, corrected to the DFT points so far, 3 runs (81 atoms): 177 to 204 s each on 8 vCPUs (AMD EPYC, Intel Xeon).", "r²SCAN+rVV10 points that settle a minimum, and its search for lower states, in the DFT code, 3 runs (81 atoms): 42 to 59 s each on one H100.", "r²SCAN+rVV10 points that settle a saddle, and its search for lower states, in the DFT code, 4 runs (81 atoms): 51 to 65 s each on one H100.", "r²SCAN+rVV10 single point of a clean slab, with the search for lower states, in the DFT code (80 atoms): 1,205 s on 16 vCPUs (AMD EPYC 9755).", "r²SCAN+rVV10 states of a free atom in the DFT code (1 atoms): 31 s on 8 vCPUs (AMD EPYC).", "r²SCAN+rVV10 single points for the adatom's vibrations in the DFT code, 6 runs (81 atoms): 46 to 59 s each on one H100.", "PBEsol relaxation of a bulk metal in the DFT code (1 atoms): 8 s on 8 vCPUs (AMD EPYC).", "PBEsol relaxation of a clean slab, 2 runs (80 atoms): 45 to 281 s each on 16 vCPUs (AMD EPYC).", "PBEsol single point of a clean slab, with the search for lower states, in the DFT code (80 atoms): 314 s on 16 vCPUs (AMD EPYC).", "PBEsol states of a free atom in the DFT code (1 atoms): 10 s on 8 vCPUs (AMD EPYC).", "PBEsol points that settle a minimum, and its search for lower states, in the DFT code, 3 runs (81 atoms): 31 to 36 s each on one H100.", "PBEsol points that settle a saddle, and its search for lower states, in the DFT code, 4 runs (81 atoms): 37 to 55 s each on one H100.", "RPBE relaxation of a bulk metal in the DFT code (1 atoms): 8 s on 8 vCPUs (AMD EPYC).", "RPBE relaxation of a clean slab, 2 runs (80 atoms): 29 to 292 s each on 16 vCPUs (AMD EPYC).", "RPBE single point of a clean slab, with the search for lower states, in the DFT code (80 atoms): 360 s on 16 vCPUs (AMD EPYC).", "RPBE states of a free atom in the DFT code (1 atoms): 10 s on 8 vCPUs (AMD EPYC).", "RPBE points that settle a minimum, and its search for lower states, in the DFT code, 3 runs (81 atoms): 32 to 36 s each on one H100.", "RPBE points that settle a saddle, and its search for lower states, in the DFT code, 4 runs (81 atoms): 37 to 75 s each on one H100."]}